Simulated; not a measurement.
{"material": "amorphous La₀.₆Sc₀.₄O₁.₅ on SiGe", "family": "amorphous insulators on silicon, germanium and other cubic channels", "design": {"channel": "SiGe", "host": "La", "guest": "Sc", "share": 0.4, "nitrogen": 0}, "what": "one periodic stack of amorphous La₀.₆Sc₀.₄O₁.₅ and SiGe(001), with two interfaces", "formula": "La26Sc18Ge44O82Si44", "method": "A stack is periodic, with two abrupt interfaces on SiGe(001), and has no native oxide, interlayer, hydrogen or fixed charge. The insulator has just enough extra anions to take the electrons of the faces' cut bonds. The channel is an unstrained, ordered cell of eight atoms, and not a random alloy. The insulator was melted and quenched between the faces by the learned potential PET-MAD, with every mass set to 25 u, under restraints that keep the channel whole, its back bonds free of anions, the anions apart and the film unpolarised. Then r²SCAN relaxed it for up to about eight steps at one k-point, with the channel's inner planes held, and lined up the two sides by the potentials at their atoms. The insulator's edges are medians over 6 cells of the glass alone, which PET-MAD quenched and r²SCAN relaxed. They are from PBE0 with 1/ε∞ of exact exchange, in one snapshot of PET-MAD's zero-point and 300 K vibrations. The channel's edges are HSE06's at r²SCAN's lattice, with the valence edge raised as spin–orbit coupling raises r²SCAN's. The code is our DFT code, but for the channel's lattice and spin–orbit shift and the glass's ε∞, which are VASP's.", "check_against_measurements": {"summary": "This method failed its check, against internal photoemission from one group on 12 channels and photoemission from seven groups on silicon. Between channels, a change in the insulator's conduction edge over the channel's valence edge was 0.68 eV off (root mean square), where 0.5 was allowed and predicting no change gives 0.70. A change of insulator was 0.69 eV off for electrons, against 0.64, and 0.87 for holes, against 0.92. Without silica, both were about twice as far off as predicting no change. Against internal photoemission, the conduction edges of insulators other than silica lay 0.5 eV too low on silicon, on average, and 0.5 eV too high on germanium. Barriers for holes were 0.7 eV too high on average, and Al₂O₃'s and HfO₂'s on silicon 0.9 to 2.3 eV too high. Nine of the alloy channels weren't compared, SiGe among them. The channel's gap, which the barrier for electrons subtracts, is unchecked, as are the density, the permittivity and the bonds.", "properties": {}}, "caveats": ["The potential feels no long-range field, and it sets where the ions near the interface end up, and so the interface's dipole. Melting eight pairs again in r²SCAN moved their mean barriers by up to 0.7 eV, and the standard errors leave that out.", "A stack has a gap if r²SCAN gives it over 0.3 eV at its one k-point. The others are averaged in, and the mean is unsound if they are the majority.", "By our own rule, a cell is partly crystallised if its cations' strongest Bragg peak is over half a perfect crystal's. Glassy ones have 0.15 to 0.4 of it, and some lie between.", "The hybrid's gaps of these glasses can miss those of real films by about 2 eV either way. Silica's is 9.9 eV against a measured 8.9 (Afanas'ev and Stesmans, 2000)."], "this_stack": {"electron_barrier_ev": 2.149, "hole_barrier_ev": 2.341, "r2scan_gap_at_one_k_point_ev": 0.049}, "mean_of_all_stacks": {"electron_barrier_ev": 2.209, "hole_barrier_ev": 2.282, "percent_with_a_gap": 70.0}, "partly_crystallised": false, "strongest_bragg_peak_of_the_cations": 0.356, "mean_atom_of_the_channel_faces": {"bonds_to_insulator_anions": 2.0, "bonds_to_insulator_cations": 0.0, "bonds_along_the_face": 0.0, "share_with_under_four_bonds": 0.062}, "largest_force_left_ev_angstrom": 0.096, "quench_ps": 14.4, "structure_from_learned_potential": {"lattice_angstrom": [[11.106, 0.0, 0.0], [0.0, 11.106, 0.0], [0.0, 0.0, 31.39]], "sites_fractional": [["Si", 0.0175, 0.0112, 0.4394], ["Ge", 0.2295, 0.2353, 0.4495], ["Si", 0.029, 0.4994, 0.4358], ["Ge", 0.2212, 0.7251, 0.4384], ["Si", 0.5227, 0.0146, 0.4486], ["Ge", 0.7412, 0.2213, 0.4341], ["Si", 0.5186, 0.5081, 0.4474], ["Ge", 0.7301, 0.7272, 0.4477], ["Si", 0.1344, 0.3616, 0.3946], ["Ge", 0.3746, 0.1208, 0.4038], ["Si", 0.119, 0.8728, 0.3949], ["Ge", 0.3824, 0.617, 0.4005], ["Si", 0.6188, 0.3743, 0.3988], ["Ge", 0.8841, 0.112, 0.392], ["Si", 0.6189, 0.8712, 0.4018], ["Ge", 0.8789, 0.6194, 0.4], ["Si", 0.0022, 0.2488, 0.352], ["Ge", 0.2504, 0.0, 0.3547], ["Si", 0.9963, 0.7475, 0.3536], ["Ge", 0.2517, 0.4996, 0.3537], ["Si", 0.4978, 0.2463, 0.3559], ["Ge", 0.7422, 0.9915, 0.3536], ["Si", 0.5003, 0.7486, 0.3556], ["Ge", 0.746, 0.4989, 0.3549], ["Si", 0.1223, 0.125, 0.3096], ["Ge", 0.3778, 0.375, 0.3096], ["Si", 0.1223, 0.625, 0.3096], ["Ge", 0.3778, 0.875, 0.3096], ["Si", 0.6223, 0.125, 0.3096], ["Ge", 0.8778, 0.375, 0.3096], ["Si", 0.6223, 0.625, 0.3096], ["Ge", 0.8778, 0.875, 0.3096], ["Si", 0.0027, 0.0, 0.2654], ["Ge", 0.2472, 0.25, 0.2654], ["Si", 0.0027, 0.5, 0.2654], ["Ge", 0.2472, 0.75, 0.2654], ["Si", 0.5027, 0.0, 0.2654], ["Ge", 0.7472, 0.25, 0.2654], ["Si", 0.5027, 0.5, 0.2654], ["Ge", 0.7472, 0.75, 0.2654], ["Si", 0.1223, 0.375, 0.2211], ["Ge", 0.3778, 0.125, 0.2211], ["Si", 0.1223, 0.875, 0.2211], ["Ge", 0.3778, 0.625, 0.2211], ["Si", 0.6223, 0.375, 0.2211], ["Ge", 0.8778, 0.125, 0.2211], ["Si", 0.6223, 0.875, 0.2211], ["Ge", 0.8778, 0.625, 0.2211], ["Si", 0.0027, 0.25, 0.1769], ["Ge", 0.2472, 0.0, 0.1769], ["Si", 0.0027, 0.75, 0.1769], ["Ge", 0.2472, 0.5, 0.1769], ["Si", 0.5027, 0.25, 0.1769], ["Ge", 0.7472, 0.0, 0.1769], ["Si", 0.5027, 0.75, 0.1769], ["Ge", 0.7472, 0.5, 0.1769], ["Si", 0.1223, 0.125, 0.1327], ["Ge", 0.3778, 0.375, 0.1327], ["Si", 0.1223, 0.625, 0.1327], ["Ge", 0.3778, 0.875, 0.1327], ["Si", 0.6223, 0.125, 0.1327], ["Ge", 0.8778, 0.375, 0.1327], ["Si", 0.6223, 0.625, 0.1327], ["Ge", 0.8778, 0.875, 0.1327], ["Si", 0.0029, 0.0031, 0.0884], ["Ge", 0.2546, 0.2431, 0.0876], ["Si", 0.0052, 0.5021, 0.0866], ["Ge", 0.25, 0.7485, 0.0846], ["Si", 0.505, 0.002, 0.0854], ["Ge", 0.7461, 0.2543, 0.0854], ["Si", 0.5099, 0.4996, 0.0877], ["Ge", 0.7491, 0.752, 0.0885], ["Si", 0.1311, 0.371, 0.0447], ["Ge", 0.3899, 0.1308, 0.0379], ["Si", 0.1207, 0.8842, 0.0425], ["Ge", 0.4013, 0.6308, 0.0403], ["Si", 0.6126, 0.3719, 0.039], ["Ge", 0.8929, 0.1361, 0.0422], ["Si", 0.6359, 0.8827, 0.0419], ["Ge", 0.8882, 0.6418, 0.0433], ["Si", 0.0352, 0.2394, 0.9958], ["Ge", 0.2347, 0.0179, 0.995], ["Si", 0.986, 0.7867, 0.9957], ["Ge", 0.2883, 0.4675, 0.0034], ["Si", 0.4741, 0.2497, 0.9765], ["Ge", 0.7809, 0.9987, 0.9962], ["Si", 0.544, 0.7509, 0.9933], ["Ge", 0.7401, 0.5306, 0.0025], ["O", 0.7231, 0.9361, 0.7659], ["Sc", 0.9252, 0.9063, 0.5382], ["O", 0.0726, 0.299, 0.7907], ["O", 0.6194, 0.4851, 0.731], ["La", 0.9839, 0.2352, 0.528], ["La", 0.3358, 0.7472, 0.6406], ["Sc", 0.2844, 0.3122, 0.7095], ["O", 0.9718, 0.3058, 0.9562], ["La", 0.1289, 0.0955, 0.7903], ["O", 0.388, 0.3527, 0.8669], ["O", 0.1157, 0.6068, 0.4557], ["Sc", 0.7812, 0.0059, 0.6201], ["O", 0.9143, 0.7586, 0.7794], ["Sc", 0.941, 0.1897, 0.6665], ["O", 0.1028, 0.4273, 0.5528], ["O", 0.9106, 0.5182, 0.8644], ["Sc", 0.238, 0.0045, 0.6906], ["La", 0.6376, 0.2674, 0.7029], ["La", 0.1162, 0.4449, 0.6276], ["Sc", 0.5838, 0.9273, 0.7195], ["O", 0.4167, 0.8261, 0.5756], ["O", 0.6391, 0.6458, 0.9762], ["O", 0.9535, 0.9968, 0.8049], ["O", 0.3648, 0.3526, 0.9687], ["O", 0.1275, 0.3686, 0.8751], ["O", 0.9695, 0.4277, 0.4746], ["O", 0.0187, 0.2456, 0.6081], ["O", 0.1336, 0.1432, 0.9756], ["Sc", 0.4734, 0.4465, 0.909], ["La", 0.6095, 0.8447, 0.5517], ["O", 0.4019, 0.9134, 0.6863], ["O", 0.7632, 0.7733, 0.5003], ["O", 0.9056, 0.3715, 0.6745], ["O", 0.8995, 0.5414, 0.7337], ["O", 0.1046, 0.119, 0.4585], ["O", 0.6432, 0.4554, 0.883], ["O", 0.909, 0.7417, 0.6801], ["La", 0.0833, 0.6525, 0.7195], ["O", 0.0117, 0.7477, 0.5558], ["O", 0.4983, 0.2667, 0.5713], ["O", 0.625, 0.8129, 0.8657], ["O", 0.5453, 0.0959, 0.7288], ["O", 0.0761, 0.0105, 0.5518], ["O", 0.7431, 0.0133, 0.8541], ["La", 0.8996, 0.9174, 0.722], ["O", 0.2349, 0.5405, 0.9576], ["Sc", 0.3258, 0.8454, 0.7498], ["La", 0.0839, 0.7701, 0.8308], ["La", 0.3308, 0.3582, 0.5422], ["O", 0.1917, 0.1731, 0.6743], ["O", 0.6601, 0.431, 0.6424], ["O", 0.1296, 0.4171, 0.709], ["O", 0.9618, 0.0174, 0.6467], ["O", 0.4509, 0.4397, 0.4848], ["Sc", 0.8142, 0.3744, 0.6178], ["O", 0.7197, 0.6412, 0.8174], ["O", 0.0543, 0.7208, 0.9574], ["O", 0.2701, 0.1587, 0.5727], ["Sc", 0.9712, 0.3522, 0.8411], ["Sc", 0.4697, 0.453, 0.6441], ["O", 0.8432, 0.3837, 0.7923], ["O", 0.8358, 0.0688, 0.5544], ["O", 0.7485, 0.0676, 0.9454], ["O", 0.4467, 0.1378, 0.9437], ["La", 0.7867, 0.139, 0.798], ["O", 0.6087, 0.0249, 0.5871], ["O", 0.823, 0.3553, 0.5557], ["La", 0.2743, 0.9317, 0.5355], ["Sc", 0.9639, 0.7292, 0.6187], ["La", 0.2771, 0.176, 0.8973], ["La", 0.0496, 0.5165, 0.9242], ["O", 0.7701, 0.1934, 0.6402], ["O", 0.8114, 0.2405, 0.4829], ["O", 0.2537, 0.9551, 0.9438], ["O", 0.4345, 0.0788, 0.8462], ["O", 0.169, 0.6572, 0.8817], ["O", 0.4309, 0.548, 0.792], ["Sc", 0.4456, 0.142, 0.7845], ["La", 0.947, 0.5578, 0.5336], ["O", 0.3305, 0.4745, 0.6045], ["O", 0.4556, 0.2694, 0.6665], ["O", 0.5783, 0.3217, 0.9493], ["O", 0.8889, 0.8849, 0.9748], ["O", 0.3277, 0.2773, 0.7704], ["Sc", 0.9667, 0.3678, 0.7391], ["La", 0.4337, 0.1135, 0.6178], ["O", 0.6179, 0.61, 0.4613], ["O", 0.434, 0.6165, 0.895], ["O", 0.5144, 0.6332, 0.6637], ["O", 0.1262, 0.6586, 0.6418], ["La", 0.4649, 0.7244, 0.8309], ["O", 0.6054, 0.2465, 0.786], ["Sc", 0.8848, 0.5804, 0.7968], ["O", 0.6235, 0.1207, 0.4579], ["La", 0.7713, 0.3076, 0.9255], ["O", 0.2582, 0.7968, 0.4854], ["O", 0.7149, 0.9357, 0.6764], ["O", 0.5008, 0.782, 0.7547], ["La", 0.6729, 0.1956, 0.5395], ["O", 0.9037, 0.5555, 0.6098], ["O", 0.1293, 0.0698, 0.8629], ["La", 0.2833, 0.7363, 0.935], ["Sc", 0.7732, 0.8416, 0.8197], ["O", 0.8741, 0.2199, 0.8664], ["O", 0.8084, 0.8423, 0.5902], ["O", 0.0815, 0.5793, 0.7946], ["La", 0.7428, 0.6457, 0.8956], ["O", 0.9462, 0.9409, 0.4753], ["O", 0.4915, 0.8241, 0.9535], ["O", 0.4859, 0.9629, 0.4951], ["O", 0.3701, 0.4635, 0.6973], ["La", 0.6152, 0.4415, 0.8068], ["La", 0.9316, 0.0117, 0.8895], ["La", 0.2476, 0.4414, 0.8171], ["O", 0.8159, 0.5041, 0.9522], ["La", 0.5715, 0.9969, 0.8984], ["O", 0.2941, 0.6931, 0.7165], ["La", 0.745, 0.5914, 0.685], ["Sc", 0.1213, 0.0877, 0.6073], ["O", 0.9098, 0.1734, 0.7303], ["Sc", 0.4538, 0.5981, 0.7278], ["O", 0.283, 0.8112, 0.8099], ["O", 0.2357, 0.9554, 0.6264], ["O", 0.1308, 0.8932, 0.7251], ["O", 0.893, 0.808, 0.8696], ["O", 0.3102, 0.034, 0.7549]]}, "structure_after_r2scan": {"lattice_angstrom": [[11.106, 0.0, 0.0], [0.0, 11.106, 0.0], [0.0, 0.0, 31.39]], "sites_fractional": [["Si", 0.0124, 0.0033, 0.4422], ["Ge", 0.2209, 0.2297, 0.4521], ["Si", 0.0215, 0.5019, 0.4377], ["Ge", 0.2182, 0.7238, 0.4406], ["Si", 0.5143, 0.0156, 0.4481], ["Ge", 0.7371, 0.2222, 0.4357], ["Si", 0.5127, 0.5051, 0.4495], ["Ge", 0.7193, 0.7283, 0.4493], ["Si", 0.1263, 0.3596, 0.3964], ["Ge", 0.3676, 0.1224, 0.4032], ["Si", 0.117, 0.8704, 0.3958], ["Ge", 0.3784, 0.6158, 0.4011], ["Si", 0.616, 0.374, 0.3996], ["Ge", 0.8826, 0.1121, 0.3941], ["Si", 0.6128, 0.8705, 0.4018], ["Ge", 0.8732, 0.6235, 0.401], ["Si", 0.9997, 0.2472, 0.3526], ["Ge", 0.2476, 0.998, 0.355], ["Si", 0.9945, 0.7468, 0.3542], ["Ge", 0.2474, 0.4954, 0.3549], ["Si", 0.4958, 0.2456, 0.3563], ["Ge", 0.7413, 0.9906, 0.3547], ["Si", 0.4972, 0.746, 0.3558], ["Ge", 0.7443, 0.4984, 0.3556], ["Si", 0.1223, 0.125, 0.3096], ["Ge", 0.3778, 0.375, 0.3096], ["Si", 0.1223, 0.625, 0.3096], ["Ge", 0.3778, 0.875, 0.3096], ["Si", 0.6223, 0.125, 0.3096], ["Ge", 0.8778, 0.375, 0.3096], ["Si", 0.6223, 0.625, 0.3096], ["Ge", 0.8778, 0.875, 0.3096], ["Si", 0.0027, 0.0, 0.2654], ["Ge", 0.2472, 0.25, 0.2654], ["Si", 0.0027, 0.5, 0.2654], ["Ge", 0.2472, 0.75, 0.2654], ["Si", 0.5027, 0.0, 0.2654], ["Ge", 0.7472, 0.25, 0.2654], ["Si", 0.5027, 0.5, 0.2654], ["Ge", 0.7472, 0.75, 0.2654], ["Si", 0.1223, 0.375, 0.2211], ["Ge", 0.3778, 0.125, 0.2211], ["Si", 0.1223, 0.875, 0.2211], ["Ge", 0.3778, 0.625, 0.2211], ["Si", 0.6223, 0.375, 0.2211], ["Ge", 0.8778, 0.125, 0.2211], ["Si", 0.6223, 0.875, 0.2211], ["Ge", 0.8778, 0.625, 0.2211], ["Si", 0.0027, 0.25, 0.1769], ["Ge", 0.2472, 0.0, 0.1769], ["Si", 0.0027, 0.75, 0.1769], ["Ge", 0.2472, 0.5, 0.1769], ["Si", 0.5027, 0.25, 0.1769], ["Ge", 0.7472, 0.0, 0.1769], ["Si", 0.5027, 0.75, 0.1769], ["Ge", 0.7472, 0.5, 0.1769], ["Si", 0.1223, 0.125, 0.1327], ["Ge", 0.3778, 0.375, 0.1327], ["Si", 0.1223, 0.625, 0.1327], ["Ge", 0.3778, 0.875, 0.1327], ["Si", 0.6223, 0.125, 0.1327], ["Ge", 0.8778, 0.375, 0.1327], ["Si", 0.6223, 0.625, 0.1327], ["Ge", 0.8778, 0.875, 0.1327], ["Si", 0.0004, 0.0033, 0.0894], ["Ge", 0.2519, 0.2441, 0.0888], ["Si", 0.0017, 0.5031, 0.0878], ["Ge", 0.2471, 0.749, 0.0859], ["Si", 0.5023, 0.0032, 0.0867], ["Ge", 0.7454, 0.2544, 0.0871], ["Si", 0.506, 0.5015, 0.089], ["Ge", 0.7477, 0.7523, 0.0894], ["Si", 0.1222, 0.3681, 0.0471], ["Ge", 0.3808, 0.1264, 0.0396], ["Si", 0.115, 0.8807, 0.0443], ["Ge", 0.3911, 0.6283, 0.0419], ["Si", 0.6133, 0.3747, 0.0429], ["Ge", 0.8852, 0.1325, 0.0438], ["Si", 0.6278, 0.8798, 0.0441], ["Ge", 0.8842, 0.6394, 0.044], ["Si", 0.0264, 0.2368, 0.9985], ["Ge", 0.2247, 0.0137, 0.9967], ["Si", 0.9791, 0.7863, 0.9976], ["Ge", 0.2726, 0.468, 0.0063], ["Si", 0.4459, 0.2397, 0.9784], ["Ge", 0.7695, 0.9944, 0.9995], ["Si", 0.5311, 0.7472, 0.9973], ["Ge", 0.7322, 0.5295, 0.0054], ["O", 0.6866, 0.9279, 0.7694], ["Sc", 0.8874, 0.8882, 0.539], ["O", 0.0408, 0.2919, 0.7938], ["O", 0.5796, 0.4705, 0.7331], ["La", 0.9597, 0.219, 0.5343], ["La", 0.3008, 0.7441, 0.6427], ["Sc", 0.2455, 0.3015, 0.7115], ["O", 0.9583, 0.3047, 0.9604], ["La", 0.083, 0.0836, 0.7903], ["O", 0.3632, 0.3501, 0.8686], ["O", 0.1162, 0.6031, 0.4556], ["Sc", 0.746, 0.9926, 0.6233], ["O", 0.876, 0.747, 0.7834], ["Sc", 0.9067, 0.1759, 0.673], ["O", 0.0643, 0.4082, 0.5554], ["O", 0.8841, 0.5107, 0.867], ["Sc", 0.2004, 0.9954, 0.6949], ["La", 0.5992, 0.2553, 0.7042], ["La", 0.0886, 0.4358, 0.628], ["Sc", 0.5483, 0.9155, 0.7223], ["O", 0.3794, 0.8411, 0.5783], ["O", 0.6299, 0.6451, 0.9814], ["O", 0.9133, 0.9768, 0.812], ["O", 0.3461, 0.3518, 0.9725], ["O", 0.099, 0.3617, 0.8782], ["O", 0.9523, 0.4331, 0.4748], ["O", 0.9743, 0.2385, 0.615], ["O", 0.1261, 0.1415, 0.9786], ["Sc", 0.4539, 0.4323, 0.9124], ["La", 0.5739, 0.8408, 0.5527], ["O", 0.3652, 0.9032, 0.6903], ["O", 0.7441, 0.7778, 0.5022], ["O", 0.8387, 0.3494, 0.6851], ["O", 0.8654, 0.5306, 0.7379], ["O", 0.1053, 0.1027, 0.4639], ["O", 0.6222, 0.4296, 0.8866], ["O", 0.872, 0.7256, 0.6822], ["La", 0.0495, 0.6387, 0.721], ["O", 0.9659, 0.7243, 0.5572], ["O", 0.4632, 0.2471, 0.5696], ["O", 0.5902, 0.8082, 0.8666], ["O", 0.5078, 0.0841, 0.7316], ["O", 0.0385, 0.9931, 0.558], ["O", 0.709, 0.0084, 0.8583], ["La", 0.8621, 0.9014, 0.7246], ["O", 0.2126, 0.5407, 0.9619], ["Sc", 0.2897, 0.8362, 0.7526], ["La", 0.0512, 0.7579, 0.8333], ["La", 0.3073, 0.352, 0.5429], ["O", 0.1433, 0.161, 0.68], ["O", 0.6201, 0.4126, 0.6432], ["O", 0.0863, 0.4048, 0.7094], ["O", 0.9246, 0.0062, 0.6511], ["O", 0.445, 0.4394, 0.4877], ["Sc", 0.7785, 0.3504, 0.6216], ["O", 0.6812, 0.6252, 0.8214], ["O", 0.0454, 0.7238, 0.9584], ["O", 0.2247, 0.1532, 0.5757], ["Sc", 0.9411, 0.3433, 0.8443], ["Sc", 0.433, 0.4438, 0.6473], ["O", 0.8082, 0.3708, 0.7965], ["O", 0.802, 0.0536, 0.5556], ["O", 0.7276, 0.0612, 0.9498], ["O", 0.4145, 0.1363, 0.9436], ["La", 0.7501, 0.1314, 0.801], ["O", 0.5771, 0.0158, 0.5899], ["O", 0.7871, 0.3395, 0.5591], ["La", 0.2345, 0.9389, 0.5359], ["Sc", 0.9263, 0.7118, 0.6207], ["La", 0.2482, 0.1699, 0.8953], ["La", 0.0271, 0.5141, 0.9251], ["O", 0.7332, 0.1748, 0.6446], ["O", 0.7999, 0.2329, 0.4857], ["O", 0.241, 0.9463, 0.9465], ["O", 0.4009, 0.0728, 0.8493], ["O", 0.1573, 0.6448, 0.8821], ["O", 0.3948, 0.5397, 0.794], ["Sc", 0.4084, 0.1324, 0.7863], ["La", 0.898, 0.536, 0.5368], ["O", 0.2992, 0.4633, 0.6051], ["O", 0.4099, 0.2575, 0.6685], ["O", 0.5605, 0.3087, 0.9577], ["O", 0.88, 0.8846, 0.9788], ["O", 0.2935, 0.2698, 0.7723], ["Sc", 0.9291, 0.3572, 0.7431], ["La", 0.3977, 0.0996, 0.6185], ["O", 0.6136, 0.6061, 0.4636], ["O", 0.4359, 0.6057, 0.9008], ["O", 0.4758, 0.6222, 0.666], ["O", 0.0923, 0.6501, 0.6427], ["La", 0.4318, 0.7149, 0.8326], ["O", 0.5693, 0.2339, 0.7887], ["Sc", 0.8485, 0.57, 0.8004], ["O", 0.615, 0.1223, 0.4555], ["La", 0.7521, 0.2985, 0.9296], ["O", 0.252, 0.7933, 0.4882], ["O", 0.6788, 0.9224, 0.6793], ["O", 0.4641, 0.7717, 0.7579], ["La", 0.6426, 0.1791, 0.5383], ["O", 0.8695, 0.5339, 0.6155], ["O", 0.0968, 0.0629, 0.8638], ["La", 0.2689, 0.7291, 0.9359], ["Sc", 0.7424, 0.8365, 0.8233], ["O", 0.8466, 0.2105, 0.8704], ["O", 0.7715, 0.83, 0.5922], ["O", 0.0484, 0.5702, 0.7971], ["La", 0.7017, 0.633, 0.8975], ["O", 0.9399, 0.9314, 0.4774], ["O", 0.4764, 0.8191, 0.9576], ["O", 0.4793, 0.9711, 0.4956], ["O", 0.3282, 0.4552, 0.6995], ["La", 0.5759, 0.4278, 0.8096], ["La", 0.9026, 0.0011, 0.891], ["La", 0.2147, 0.4344, 0.8187], ["O", 0.7987, 0.4996, 0.9544], ["La", 0.5409, 0.9894, 0.901], ["O", 0.2582, 0.6846, 0.7186], ["La", 0.7154, 0.5679, 0.6872], ["Sc", 0.081, 0.0748, 0.6129], ["O", 0.8907, 0.1498, 0.7375], ["Sc", 0.4177, 0.5887, 0.7296], ["O", 0.2487, 0.8045, 0.8128], ["O", 0.1993, 0.9498, 0.6315], ["O", 0.0934, 0.8825, 0.7296], ["O", 0.857, 0.7939, 0.8744], ["O", 0.2714, 0.0258, 0.758]]}, "definitions": "The barrier for holes is the channel's valence edge less the insulator's, and that for electrons is the insulator's conduction edge less the channel's. By our own rule, the glass's valence edge passes over one filled level for every 20 anions, which in oxides usually puts it 0.2 to 0.7 eV under the highest, and with nitrogen can put it further. Its conduction edge passes over up to as many empty levels that are spread over fewer than ten atoms.", "run_times": ["r²SCAN and HSE06 on the channel's crystal in our DFT code (8 atoms): 40 s on 16 vCPUs (AMD EPYC).", "melt, quench and vibrations of the glass with PET-MAD, 6 runs (100 atoms): 939 to 1,345 s each on 4 vCPUs (Intel Xeon).", "r²SCAN relaxation of the glass in our DFT code, 6 runs (100 atoms): 107 to 653 s each on 16 vCPUs (AMD EPYC, Intel Xeon).", "levels of the glass in our DFT code, once with HSE06 and twice with dielectric-dependent PBE0, 6 runs (100 atoms): 253 to 316 s each on 16 vCPUs (AMD EPYC).", "melt and quench of the insulator on the channel with PET-MAD, 10 runs (214 atoms): 508 to 1,032 s each on 16 vCPUs (AMD EPYC, Intel Xeon).", "r²SCAN relaxation of the stack in our DFT code, 10 runs (214 atoms): 209 to 1,281 s each on 16 vCPUs (AMD EPYC, Intel Xeon)."]}